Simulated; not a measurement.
{"formula": "ZnInGaO4", "space_group": "R3m", "property": "point defect", "of": {"defect": "Ce on Ga's site"}, "method": {"name": "r²SCAN supercell at one k-point, searched from several starting structures in PBEsol, corrected for its size, and set against HSE06's band edges, with the energies of the states that are stable or nearly so from a larger supercell of 175 atoms", "program": "VASP 6.6.1, with our DFT code for the band edges and the permittivity, and pydefect 0.10.1 for the correction", "known_error": "Levels of a 4f shell weren't checked against measurement, but in r²SCAN Eu's lay 1.1 and 2.9 eV nearer the valence band, in two crystals, than an empirical model of spectra puts them; formation energies were 0.5 eV off for Schottky and Frenkel pairs, nearly all in halides, and a like calculation of neutral oxygen vacancies was 0.8 eV off; those tests had no larger supercell."}, "notes": ["Charges from +1 to −1 were calculated, in a supercell of 63 atoms whose images lie 9.9 Å apart. There, at one mean-value k-point, away from Γ, VASP relaxed eleven defect structures with PBEsol, and then, with r²SCAN, the best at each charge that the defect held. A relaxation stops, often at its first step in the second functional, once it is predicted to gain under 4 meV more in the first or 8 meV in the second, and that gain is counted. One that runs out of steps may have up to 50 meV left. The size correction (after Kumagai and Oba) uses a static permittivity of 9.4 to 13.0 by axis.", "The remaining notes are on the crystal's structure and ground state.", "The gap of an oxide of Zn, Cd, In or tetravalent Sn in r²SCAN is often half the real one."], "caution": "Some of these results are doubtful; see the notes after them.", "structure": {"cell": {"a": 3.311, "c": 25.764}, "sites": [["Zn", "3a", 0, 0, 0], ["In", "3a", 0, 0, 0.2157], ["Ga", "3a", 0, 0, 0.4316], ["O", "3a", 0, 0, 0.0977], ["O", "3a", 0, 0, 0.3553], ["O", "3a", 0, 0, 0.5074], ["O", "3a", 0, 0, 0.9235]], "relaxed_in": "r²SCAN", "starting_structure": "a calculated one from the Materials Project"}, "values": {"host_band_gap_eV": 3.01, "stable_charges": [1, 0], "further_charges_may_be_stable": true, "transition_levels": [{"charges": "+1/0", "above_valence_band_eV": null, "below_conduction_band_eV": null}], "formation_energy_with_fermi_level_at_valence_band_top_eV": {"+1": -0.76, "0": null}, "formation_energy_with_fermi_level_in_mid_gap_eV": 0.74, "growth_for_these_energies": {"favours_the_defect": "most", "chemical_potentials_from_elements_at_0_K_eV": {"Ce": -5.02, "Ga": -0.81}, "in_equilibrium_with": ["the phases into which the crystal would decompose, in its place", "solid In₂O₃ from the Materials Project", "solid ZnO from the Materials Project", "solid ZnGa₂O₄ from the Materials Project", "solid CeO₂ from the Materials Project", "solid InO from Alexandria"]}, "unpaired_electrons": {"+1": 0, "0": 1}}, "ground_state": {"method": "r²SCAN", "program": "our DFT code", "energy_above_hull_meV_per_atom": 22, "magnetic_order": "none"}, "notes_on_the_results": {"notes": ["Aligned by the mean electrostatic potential, HSE06's valence-band top lies 0.96 eV below r²SCAN's, and its conduction-band bottom 0.29 eV above r²SCAN's, whose gap is 1.76 eV with the supercell's settings. Unless it is said below, a deep level stays put while those edges move, so its depth changes by that edge's shift.", "With r²SCAN, VASP also relaxed the states that are stable or nearly so in a larger supercell, of 175 atoms whose images lie 12.8 Å apart, and corrected them likewise. That changed their energies by −0.16 eV at +1 and −0.24 eV at 0 with the electron trapped. The results include those changes, while the structures, the relaxation that follows a capture and any other state's energy are the first cell's. Counting from the valence-band top, the first cell alone gave (+1/0) at 1.99 eV. Not all of that is settled. A still larger cell might move the formation energy by up to as much again, either way.", "It isn't known whether the defect can turn negative.", "At a charge of +1, it has 5 O at 2.14 Å, where Ga had 5 O at 1.91 to 1.97 Å. At a charge of 0 the defect has the localised electron. 96% of its orbital is on one Ce. The Ce's 5 bonds to O, of 2.14 Å, lengthen by 0.06 Å.", "These energies put the crystal 22 meV per atom above its competing phases of other formulas, which is within the functional's error, so it is taken as level with them, which narrows the chemical potentials' range or fixes them.", "The following capture's numbers are only for information, and aren't settled, since the energy of one of its two charges isn't. At a charge of 0 the defect can capture a hole from the valence-band top, which frees 1.91 eV. The atoms then move, by 0.8 amu^½ Å in mass-weighted distance, and give 0.62 eV to phonons, so the emission peaks at 1.29 eV. Of that relaxation, 0.31 eV is the correction for the cell's size, mostly for the ions' polarisation beyond it. The motion and its forces are only those within the cell. By the forces that set off that motion, the phonons' mean energy is 74 meV, and so the Huang–Rhys factor is 8.4. That makes the band 0.51 eV wide at half its height in the cold, and 0.54 eV at 300 K. The two states' parabolas cross 0.67 eV up, which is the classical barrier to capture without light. Any error in HSE06's gap passes into these energies.", "Where Ce has a partly filled d or f shell, its levels are less sure, since r²SCAN misplaces such a shell. Spin–orbit coupling is left out, though it is strong in the f shell of Ce. At a charge of −1 the extra electrons spread widely from each of the search's usual starting structures that settled in PBEsol, whose conduction band lies too low. So four distorted starting structures were relaxed again at a k-point where that band lies 1.12 eV higher. None gave a settled structure with those electrons localised in the gap. A DX centre isn't ruled out.", "At a charge of 0 the electron settles deeply on Ce, whose empty levels r²SCAN may put far too low, so that charge's energy and levels aren't settled.", "These numbers aren't settled, and are only for information. With the Fermi level at the valence-band top, the formation energy came out at 1.15 eV at a charge of 0. A localised carrier's energy is from an orbital of the distorted cell without it, and moves with its band edge from r²SCAN to HSE06. Counted from the valence-band top, the runs put the level (+1/0) at 1.91 eV.", "O₂ is taken as no richer than at 1000 K and 1 bar, and all else is at 0 K. With the Fermi level less than 0.76 eV above the valence-band top its energy is below zero, so it would form until it had pushed the Fermi level back.", "Only the nearest neighbours are listed, so longer bonds may be left out. HSE06 often makes so wide a gap too narrow, by a few tenths of an eV or, in the widest, by over 2 eV, so levels may lie further from one edge or both than is given, and one just inside the true gap may be missed. The edges' error also passes into the formation energies of charged states, and of those with a shallow or localised carrier.", "The functionals r²SCAN, HSE06 and DD-RSH-CAM agree that this defect can turn positive (a donor level), and that it is stable at a charge of +1 and 0. A level counts here however deep it is, and needn't dope the crystal. Further charges may be stable in each. No level has a value in two of them. These results aren't independent: each hybrid starts from r²SCAN's structures and spins and tries no other charge, and r²SCAN takes HSE06's band edges.", "Across a series of dopants on Ga's site in this crystal, r²SCAN and HSE06 agree on the trend of the levels that both give as values. Among 9 dopants, 36 pairs of those levels have the same charges and lie at least 5% of the gap apart in some functional, and both put 36 of these pairs in the same order. That leaves out any level that one of them doesn't settle, on which they may agree less. On whether a dopant can turn positive, negative, both or neither anywhere in the gap, they agree for 14 of the 14 whose stable charges both give. DD-RSH-CAM has too few of those levels to be compared."]}, "run_times": {"this_property": ["Our DFT code, r²SCAN single point (7 atoms, 121 k-points): 4 s on 4 vCPUs (AMD EPYC).", "Our DFT code, HSE06 single point with band energies (7 atoms, 121 k-points, bands at 3 k-points): 31 s on 16 vCPUs (AMD EPYC).", "Our DFT code, r²SCAN single point with band energies (7 atoms, 432 k-points, bands at 4 k-points): 5 s on 4 vCPUs (AMD EPYC).", "Our DFT code, r²SCAN DFPT Γ-point phonons, permittivity and Born charges with their ground state (7 atoms, 256 k-points, further k-points of its own for the field's response): 15 s on 16 vCPUs (AMD EPYC).", "pydefect, finite-size charge corrections, 18 runs: 2 to 4 s each on 4 vCPUs, summing to 52 s.", "Its runs, timed or not, include those on the perfect crystal, and any on an element, but not those behind its hull of competing phases."]}}